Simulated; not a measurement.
{"formula": "Ba3SiO", "space_group": "Pnma", "property": "Bader charges", "method": {"name": "r²SCAN+rVV10, with Bader's analysis of the density", "program": "our DFT code", "known_error": "In our tests on over 100 crystals, our DFT code's and VASP's mean charges of an element differed by 0.01 e in the median, and by about 0.3 e at most, in perchlorates, where our DFT code's match a calculation with all the electrons."}, "notes": ["A Bader charge is not an oxidation state: in a salt it's usually smaller, and in an alloy it also counts how the atoms share the space.", "Our own script averages the atoms' charges, and gives any maximum of the density on a bond between two like atoms of a non-metal or metalloid to those atoms."], "caution": "The crystal's structure or ground state is in some doubt; see the notes after the results.", "structure": {"cell": {"a": 7.575, "b": 10.687, "c": 7.505}, "sites": [["Ba", "4c", 0.0147, 0.25, 0.0728], ["Ba", "8d", 0.2161, 0.0379, 0.7154], ["Si", "4c", 0.4698, 0.25, 0.9905], ["O", "4a", 0, 0, 0]], "relaxed_in": "r²SCAN+rVV10", "starting_structure": "a calculated one from the Materials Project"}, "values": {"mean_charges_e": {"Ba": 1.21, "Si": -2.16, "O": -1.48}, "mean_basin_volumes_Å3": {"Ba": 28.9, "Si": 49.1, "O": 16.2}}, "ground_state": {"method": "r²SCAN+rVV10", "program": "our DFT code", "energy_above_hull_meV_per_atom": 0, "magnetic_order": "none"}, "notes_on_the_results": {"notes": ["The remaining notes are on the crystal's structure and ground state.", "Only estimates put some other structures of this formula higher, so one may still be lower. They rest on stored DFT results in our DFT code's r²SCAN and VASP's r²SCAN, shifted by a fit to the scale of our DFT code's r²SCAN+rVV10. Only the shift depends on structures that a learned potential relaxed.", "In r²SCAN+rVV10, a gap as narrow as this crystal's is often half the real one, or less."]}, "run_times": {"this_property": ["Our DFT code, r²SCAN+rVV10 single point with Bader charges (20 atoms, 72 k-points): 13 s on 16 vCPUs (AMD EPYC)."]}}